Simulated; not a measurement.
{"formula": "AgCuNpCl6", "space_group": "P-31c", "property": "electric field gradients and quadrupole couplings", "method": {"name": "r²SCAN+U+rVV10 (U = 3 eV on Cu)", "program": "dft", "known_error": "In our tests on 74 crystals, none a known magnet or with a U, 83 quadrupole couplings lay typically 10% from the measured ones, but small ones can be far off, and in four salts with nearly degenerate d orbitals Fe's Mössbauer splittings were mostly 1.6 to 3 times too large."}, "notes": ["The gradients are for atoms at rest. Vzz is the tensor's principal value of largest size. A coupling is the size of eQVzz/h, for the isotope's tabulated quadrupole moment Q (Stone, IAEA, INDC(NDS)-0833, 2021).", "Spin–orbit coupling is left out, which can move the gradients at and beside Np. In our tests it moved some heavy elements' by next to nothing, and Bi's in Bi₂Se₃ by over half.", "The gradients are those of the magnetic state, whose order, uneven filling of the orbitals or slight distortion can give a site a gradient or an asymmetry that the structure's symmetry forbids. Where it makes a site's atoms differ, the largest is given. An NQR line leaves out the hyperfine field of that order, which would split it.", "The remaining notes are on the crystal's structure and ground state.", "A partly filled 5f shell has several states in r²SCAN, and a calculation can end in one that is up to 0.1 eV per atom above the lowest, with another gap and another ranking of the magnetic orders.", "The ground state's moments on neptunium are the spins alone, without the orbital moments that spin–orbit coupling brings. The real moments on neptunium, and their order, may be quite different, or they may vanish.", "r²SCAN puts the filled 5f levels of neptunium too high and the empty ones too low, so the real gap may be much wider than r²SCAN's, as it was by 1.5 to 2 eV in our tests of three dioxides.", "r²SCAN+U+rVV10 can choose the wrong magnetic order, or give one to a crystal that really has none."], "caution": "The crystal's structure or ground state is in some doubt; see the notes after the results.", "values": {"sites": {"Ag": {"Vzz_1e21_V_per_m2": -0.91, "asymmetry": 0.0}, "Cu": {"Vzz_1e21_V_per_m2": -0.036, "asymmetry": 0.0, "Vzz_axis": "along c", "isotope": "63Cu", "quadrupole_coupling_size_MHz": 0.19, "highest_NQR_line_MHz": 0.095}, "Np": {"Vzz_1e21_V_per_m2": null}, "Cl": {"Vzz_1e21_V_per_m2": -6.77, "asymmetry": 0.75, "isotope": "35Cl", "quadrupole_coupling_size_MHz": 13.4, "highest_NQR_line_MHz": 7.28}}}, "structure": {"cell": {"a": 6.412, "c": 12.179}, "sites": [["Ag", "2b", 0, 0, 0], ["Cu", "2c", "1/3", "2/3", 0.25], ["Np", "2d", "2/3", "1/3", 0.25], ["Cl", "12i", 0.0102, 0.3504, 0.1274]], "relaxed_in": "r²SCAN+U+rVV10 (U = 3 eV on Cu)", "starting_structure": "a calculated one from the Alexandria database"}, "ground_state": {"method": "r²SCAN+U+rVV10", "program": "dft", "energy_above_hull_meV_per_atom": 16, "magnetic_order": "ferromagnetic", "kind_of_order_is_decided_in_this_method": false}, "notes_on_the_results": {"notes": ["In 10²¹ V/m², Vzz comes out as −0.51 (asymmetry 0.00) at Np. That isn't given as a value, since the f shell may be partly filled, and this calculation can't be relied on for which of its orbitals are filled.", "By Löwdin's projections, Cu's d orbitals hold 9.90 electrons, and dxy + dx²−y² − (dxz + dyz)/2 − dz² is +0.01, with z along the axis of Vzz. These counts move charge from anions to cations, so they compare only between sites with like neighbours, and to about 0.03 electron. A positive imbalance makes Vzz more positive, but uneven p orbitals, which aren't counted, often outweigh it.", "The remaining notes are on the crystal's structure and ground state.", "The magnetic order is undecided, since the lowest states are too close to rank with confidence."]}, "run_times": {"this_property": ["r²SCAN+U+rVV10 single point with electric field gradients (18 atoms, 108 k-points, spin-polarised): 43 s on 16 vCPUs (Intel Xeon).", "r²SCAN+U+rVV10 single point (18 atoms, 108 k-points, spin-polarised): 55 s on 16 vCPUs (Intel Xeon).", "Together these used 26 vCPU-minutes."]}}